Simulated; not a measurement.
{"formula": "Sr2MgSbAs", "space_group": "Cmc2_1", "property": "phonon spectrum", "method": {"name": "harmonic phonons by finite displacements in r²SCAN+rVV10", "program": "The DFT code for the forces and phonopy 4.13 for the interpolation, with our own scripts for the force constants and sums", "known_error": "In our tests of r²SCAN on insulators without moments, the highest optical frequency at Γ, without any longitudinal shift, was typically 1.3% from the measured one (91 crystals) and the entropy at 298 K 1.2% (62), with nine in ten within about 6 and 4%, but one soft polar mode was 30% too low."}, "notes": ["The force constants are from frozen waves at 6 distinct wavevectors, on a superlattice that is at least 9 Å across.", "The LO–TO splitting is from Born charges and ε∞ found by perturbation theory with r²SCAN.", "The optical frequencies at Γ are without the shift of the longitudinal modes.", "On a superlattice under 10 Å across the displacements may be off by 5% or more, since it has few of the long waves on which they rest.", "The sums over the modes are given whether or not the crystal survives to each temperature, and leave out anharmonicity and thermal expansion.", "An instability between the calculated wavevectors could be missed, as could a weak one to a uniform strain.", "The Debye temperature is that of a Debye spectrum with the same mean frequency, and can lie far from the usual one, which rests on the sound waves.", "The dispersion's lines are in the reciprocal axes of the conventional cell, and run from Γ up to the wave that doubles the primitive cell. A point with * is interpolated, which is least sure for the lowest branches, and can make a real mode imaginary. At ζ = 0 the longitudinal modes have their shift for that direction. On a superlattice under 10 Å across, a low mode with * can be off by half or more, as one was in our test of HfVGe.", "Wavevectors q are in the reciprocal axes of the conventional cell. After ≡ comes the shortest equivalent one.", "The values leave out spin–orbit coupling.", "The remaining notes are on the crystal's structure and ground state.", "The gap in r²SCAN+rVV10 is typically 20 to 30% too narrow, by our tests."], "values": {"has_imaginary_modes": false, "highest_frequency_cm-1": 280, "optical_frequencies_at_gamma_cm-1": [56, 78, 81, 87, 88, 91, 105, 106, 113, 114, 116, 118, 120, 123, 132, 137, 141, 142, 143, 156, 160, 186, 216, 255, 258, 258, 261], "highest_longitudinal_frequency_at_gamma_cm-1": 280, "frequencies_at_zone_boundary_cm-1": {"q = (1, 0, 0) ≡ (0, 1, 0)": [34, 45, 53, 62, 62, 78, 82, 85, 89, 101, 103, 113, 115, 118, 119, 125, 125, 133, 135, 139, 142, 143, 164, 175, 188, 215, 258, 258, 262, 262], "q = (0, 0, 1/2)": [35, 35, 54, 54, 62, 62, 88, 88, 93, 93, 113, 113, 115, 115, 118, 118, 129, 129, 134, 134, 143, 143, 167, 167, 212, 212, 258, 258, 264, 264], "q = (1, 0, 1/2) ≡ (0, 1, 1/2)": [43, 43, 66, 66, 76, 76, 78, 78, 85, 85, 106, 106, 122, 122, 122, 122, 126, 126, 131, 131, 149, 149, 161, 161, 210, 210, 258, 258, 264, 264], "q = (1/2, 1/2, 1/2)": [51, 51, 77, 77, 84, 84, 94, 94, 98, 98, 104, 104, 115, 115, 132, 132, 133, 133, 141, 141, 158, 158, 161, 161, 204, 204, 245, 245, 270, 270], "q = (1/2, 1/2, 0)": [63, 72, 73, 79, 80, 87, 91, 96, 96, 103, 104, 109, 112, 116, 124, 128, 130, 134, 135, 145, 156, 159, 160, 162, 196, 210, 236, 250, 264, 273]}, "dispersion_cm-1": {"(ζ, 0, 0)": {"ζ = 0": [0, 0, 0, 56, 78, 81, 87, 88, 91, 105, 106, 113, 114, 116, 119, 120, 123, 132, 137, 142, 143, 156, 160, 165, 186, 216, 255, 258, 261, 280], "ζ = 1/2*": [64, 70, 76, 76, 82, 88, 91, 93, 96, 105, 105, 108, 113, 116, 123, 128, 128, 134, 137, 145, 156, 158, 160, 162, 196, 211, 236, 250, 264, 273], "ζ = 1": [34, 45, 53, 62, 62, 78, 82, 85, 89, 101, 103, 113, 115, 118, 119, 125, 125, 133, 135, 139, 142, 143, 164, 175, 188, 215, 258, 258, 262, 262]}, "(0, ζ, 0)": {"ζ = 0": [0, 0, 0, 56, 78, 81, 87, 88, 91, 106, 106, 113, 116, 118, 120, 122, 125, 132, 137, 141, 142, 151, 156, 178, 186, 218, 258, 258, 261, 263], "ζ = 1/2*": [20, 27, 38, 61, 73, 76, 81, 87, 96, 103, 106, 113, 114, 117, 122, 122, 124, 132, 136, 140, 142, 145, 162, 176, 187, 216, 258, 258, 261, 263], "ζ = 1": [34, 45, 53, 62, 62, 78, 82, 85, 89, 101, 103, 113, 115, 118, 119, 125, 125, 133, 135, 139, 142, 143, 164, 175, 188, 215, 258, 258, 262, 262]}, "(0, 0, ζ)": {"ζ = 0": [0, 0, 0, 58, 78, 81, 87, 89, 91, 105, 106, 113, 114, 116, 118, 120, 123, 137, 138, 141, 142, 143, 160, 167, 209, 216, 255, 258, 258, 264], "ζ = 1/4*": [20, 29, 36, 54, 71, 72, 79, 88, 100, 102, 108, 111, 114, 117, 119, 123, 125, 127, 135, 139, 139, 147, 163, 168, 209, 215, 258, 258, 259, 265], "ζ = 1/2": [35, 35, 54, 54, 62, 62, 88, 88, 93, 93, 113, 113, 115, 115, 118, 118, 129, 129, 134, 134, 143, 143, 167, 167, 212, 212, 258, 258, 264, 264]}}, "density_of_states": {"bin_width_cm-1": 20, "percent_of_modes": [0, 2, 5, 9, 14, 16, 17, 10, 6, 2, 5, 0, 6, 7]}, "mean_frequency_cm-1": 135, "mean_frequency_by_element_cm-1": {"Sr": 109, "Mg": 222, "Sb": 105, "As": 133}, "debye_temperature_of_the_mean_frequency_K": 260, "widest_gap_cm-1": 18, "branch_groups": [{"branches": 24, "range_cm-1": [0, 178], "kinetic_energy_percent": {"Sr": 49, "Sb": 24, "As": 23}}, {"branches": 2, "range_cm-1": [186, 218], "kinetic_energy_percent": {"Mg": 82}}, {"branches": 4, "range_cm-1": [236, 280], "kinetic_energy_percent": {"Mg": 86}}], "zero_point_energy_meV_per_atom": 25.2, "vibrational_free_energy_meV_per_atom": {"50 K": 24, "100 K": 19, "200 K": -4, "298 K": -39, "600 K": -190, "1000 K": -450}, "vibrational_entropy_J_per_K_mol_atoms": {"50 K": 5.1, "100 K": 15.0, "200 K": 29.4, "298 K": 38.7, "600 K": 55.8, "1000 K": 68.5}, "isochoric_heat_capacity_J_per_K_mol_atoms": {"50 K": 9.9, "100 K": 18.2, "200 K": 22.8, "298 K": 23.9, "600 K": 24.7, "1000 K": 24.8}, "isochoric_specific_heat_at_298_K_J_per_g_K": 0.302, "mean_on_site_force_constant_N_per_m": {"Sr": 69, "Mg": 75, "Sb": 87, "As": 88}, "rms_displacement_along_one_axis_at_298_K_Å": {"Sr": 0.108, "Mg": 0.106, "Sb": 0.095, "As": 0.102}, "rms_displacement_along_one_axis_at_0_K_Å": {"Sr": 0.045, "Mg": 0.06, "Sb": 0.039, "As": 0.045}, "rms_displacement_by_axis_at_298_K_Å": {"Sr": {"a": 0.101, "b": 0.113, "c": 0.11}, "Mg": {"a": 0.099, "b": 0.107, "c": 0.112}, "Sb": {"a": 0.091, "b": 0.101, "c": 0.094}, "As": {"a": 0.088, "b": 0.104, "c": 0.114}}}, "structure": {"cell": {"a": 4.555, "b": 17.025, "c": 8.041}, "sites": [["Sr", "4a", 0, 0.0393, 0], ["Sr", "4a", 0, 0.2129, 0.3603], ["Mg", "4a", 0, 0.403, 0.1572], ["Sb", "4a", 0, 0.4332, 0.7966], ["As", "4a", 0, 0.1697, 0.7377]], "relaxed_in": "r²SCAN+rVV10", "starting_structure": "a calculated one from the Open Quantum Materials Database"}, "ground_state": {"method": "r²SCAN+rVV10", "program": "dft", "energy_above_hull_meV_per_atom": 5, "magnetic_order": "none"}, "notes_on_the_results": {"notes": ["The zone's boundary is listed only where a wave doubles the cell. The softest mode there has 46% of its kinetic energy on Sb and 38% on Sr, and moves the atoms mostly along c."]}, "run_times": {"this_property": ["r²SCAN+rVV10 single point (10 atoms, 80 k-points): 30 s on 4 vCPUs (AMD EPYC).", "r²SCAN+rVV10 single point, 80 runs: from 8 s (10 atoms, 80 k-points) to 28 s (20 atoms, 40 k-points) on 16 vCPUs, summing to 24 min.", "r²SCAN DFPT permittivity and Born charges with their ground state (10 atoms, 80 k-points, further k-points of its own for the field's response): 62 s on 16 vCPUs (AMD EPYC).", "phonopy, phonon spectrum and thermal properties from given force constants (10 atoms): 2 s on 4 vCPUs (AMD EPYC).", "phonopy, phonon density of states from given force constants (10 atoms): 2 s on 4 vCPUs (AMD EPYC).", "phonopy, phonon dispersion from given force constants (10 atoms): 2 s on 4 vCPUs (AMD EPYC).", "Together these used 6.6 vCPU-hours."]}}